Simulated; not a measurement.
{"property": "binding of a point defect to a dislocation", "host": "ZnS", "host_structure": "zinc-blende", "dislocation": "30° Shockley partial", "burgers_vector": "1/6⟨112⟩, 2.20 Å long", "line": "⟨110⟩", "glide_plane": "{111}", "core": "S core", "form": "glide set, unreconstructed", "defect": "S vacancy", "series": ["Substitutes for S, and its vacancy, at the 30° Shockley partial (S core) in ZnS, by defect", "S vacancy at the dislocations of ZnS, by dislocation"], "definition": "The defect's energy in the perfect crystal less that at its best place found at the core, each over the same cell without it, so that a positive value means attraction. The defect is defined by the atoms added and removed, and may take any shape. The main value has the Fermi level at the middle of each method's own gap, and on each side the charge that HSE06 makes stable there, among those found. The cores' own bands keep their filling.", "cell": "A periodic cell of 576 atoms, 15.2 Å long along the line, has two straight dislocations of opposite sign, joined by a ribbon of intrinsic stacking fault. Each lies 18 Å from the nearest other, and the cell was strained to cancel its mean stress, except along the line. The two cores are chemically unlike, and can carry opposite charges, which shifts each one's electrostatic potential. One dislocation takes the defect.", "method": "Plane-wave PAW DFT in our DFT code, at 0 K, with no vibrations or spin–orbit coupling. Every run has a cutoff of 330 eV (the middle of its fade, and below the program's default for many elements) and Gaussian smearing of 0.01 eV. r²SCAN relaxed the structures, at its own lattice. The values in HSE06 and a dielectric-dependent r²SCAN hybrid (18.4% exact exchange, which is 1/ε∞ in r²SCAN) are single points on those. Each supercell's energy follows our DFT code's search for lower electronic states, magnetic ones included. The reference is a perfect supercell of 576 atoms with the same length along the line. Forces are under 0.02 eV/Å, at the k-point (¼, ¼, ¼). Charged cells have Kumagai and Oba's correction, with r²SCAN's static permittivity (a mean of 8.5), and the two cells are aligned by the potential at the atoms farthest from the cores. A charge counts only where our own test finds its carriers bound to the defect, and not spread through the cell or along a core. A carrier that only a hybrid's own relaxation would trap is missed.", "search": "At the core the learned potential PET-MAD made 55 relaxations, from unlike sites and from random leaps. At each charge of the main search another learned potential relaxed 34 starts. In 124 more in all, a neighbour had filled the vacancy. DFT relaxed 32 structures: the lowest of those and some sites picked for their strain or bonding, and at other charges its own lowest and some with a bond opened. The perfect crystal was searched likewise, with 17 in DFT.", "known_errors": "This kind of calculation missed its small check against measurements. In Si, r²SCAN binds neutral O 44% and neutral B 90% more strongly than measured, and neutral Au 53% more weakly, though measurements average over sites. A weaker check of sites, mostly against images of nitride alloys, passed with 9 of 10: in eight cases in GaN, AlN and diamond (four from one experiment) r²SCAN puts the solute on the observed side of the core, as its size alone would, and in GaN it picks the dislocation that gathers more Al, but not the one that gathers more Mg. Binding energies in other hosts, and the charge levels, are unchecked. In 15 repeats, a cell with 1.8 times the atoms changed r²SCAN's binding by 0.025 eV (3%) on average, and by up to 0.08 eV (20%) for a charged dopant in GaAs. In 5, a longer line changed it by 0.016 eV (1%) on average. In 29 random cases, two searches from different seeds, one twice as wide and neither with exchanges of atoms, gave main values within 0.05 eV in 25. For a vacancy and an interstitial in SiC they differed by 0.6 and 0.7 eV (19 and 66%). In 6 cases the energy at some charge differed by over 0.1 eV, so the other charges and the levels are less sure. On 67 bindings in 14 semiconductors, r²SCAN in VASP differed by 0.024 eV (2%) on average, and at most by 0.18 eV (43%), for Cu in InP. That leaves out five in which VASP ended in another spin state, and those in which it gave no value. In 58 tests of r²SCAN, PBEsol and RPBE on small cells, these settings gave forces within 0.5% of those at 600 eV with the default cores.", "doubts": ["A charged defect's binding here includes the electrostatic potential of a charged line, which depends on the distance to the other core, and in a real crystal on its screening.", "Some of these results are doubtful; see the notes after them."], "charge": {"at_the_core": 2, "in_the_perfect_crystal": 0}, "binding_energy_eV": {"r²SCAN": 2.22, "HSE06": 2.58, "dielectric-dependent r²SCAN hybrid": 2.59}, "agreement": "All find attraction. They span 0.37 eV, or 15% of their mean size.", "by_charge": {"+3": {"r²SCAN at the core": "3 Zn + 1 S at 2.51–3.03 Å from the defect's middle, 1.0 μB, but not stable while the clean core is neutral, so the core itself may hold these carriers", "r²SCAN in the perfect crystal": "not calculated"}, "+2": {"r²SCAN at the core": "3 Zn + 2 S at 2.54–3.02 Å from the defect's middle, 0.0 μB", "r²SCAN in the perfect crystal": "4 Zn at 2.93–2.94 Å from the defect's middle, 0.0 μB", "binding_eV": {"r²SCAN": 2.59, "HSE06": 2.72}}, "+1": {"r²SCAN at the core": "3 Zn + 1 S at 2.19–2.72 Å from the defect's middle, 1.0 μB", "r²SCAN in the perfect crystal": "4 Zn at 2.48–2.52 Å from the defect's middle, 1.0 μB", "binding_eV": {"r²SCAN": 2.03}}, "0": {"r²SCAN at the core": "3 Zn + 1 S at 1.24–2.30 Å from the defect's middle, 0.0 μB", "r²SCAN in the perfect crystal": "3 Zn at 1.82–1.83 Å from the defect's middle, 0.0 μB", "binding_eV": {"r²SCAN": 1.46, "HSE06": 1.48}}, "−1": {"r²SCAN at the core": "changes the other dislocation's bonds, probably by passing carriers to it", "r²SCAN in the perfect crystal": "4 Zn at 1.85–1.86 Å from the defect's middle, 1.0 μB"}, "−2": {"r²SCAN at the core": "changes the other dislocation's bonds, probably by passing carriers to it", "r²SCAN in the perfect crystal": "4 Zn at 1.84–1.89 Å from the defect's middle, 0.0 μB"}}, "charge_levels": {"about": "Transitions between the charges that count, in eV above the perfect crystal's valence edge, so with no shallow, hydrogen-like ones. HSE06 has only the charges that r²SCAN makes stable, or nearly so, in or near its gap, at the core or in the crystal. The core's are given only within the window in which the clean core stays neutral, as judged by the clean array's bands and by opening or forming a bond to trap two carriers, with like trials of one.", "r²SCAN": {"crystal's_gap": 2.71, "in_the_perfect_crystal": {"+2/0": 1.17, "0/−1": 2.52, "−1/−2": 2.56}, "window": [0.99, 2.47], "at_the_core": {"+2/0": 1.74}, "binding_eV_with_the_Fermi_level_at_the_window's_ends": [2.59, 1.46]}, "HSE06": {"crystal's_gap": 3.38, "in_the_perfect_crystal": {"+2/0": 1.62, "0/−1": 3.11, "−1/−2": 3.16}, "window": [1.42, 3.14], "at_the_core": {"+2/0": 2.24}, "binding_eV_with_the_Fermi_level_at_the_window's_ends": [2.72, 1.45]}}, "by_place": {"about": "r²SCAN's binding at each unlike place that it relaxed, with the charge 0 there and in the perfect crystal. It leaves out 3 where the defect didn't hold that charge or the other dislocation changed, which may be lower. A vacancy that hopped has no volume here.", "columns": ["x from the core's middle (Å)", "y", "the clean site's volume (% over the crystal's)", "nearest atoms", "binding (eV)"], "rows": [[2.8, 0.1, -1.2, "3 Zn + 1 S at 1.24–2.30 Å from the defect's middle", 1.46], [2.9, 0.1, null, "3 Zn + 1 S at 0.68–2.60 Å from the defect's middle", 1.46], [2.8, 0.4, -1.2, "2 Zn + 1 S at 1.45–2.21 Å from the defect's middle", 1.46], [2.9, 0.0, -1.2, "3 Zn + 1 S at 1.14–2.46 Å from the defect's middle", 1.4], [0.3, -0.2, 10.1, "3 Zn at 1.61–1.79 Å from the defect's middle", 1.35], [-9.4, -9.4, 0.1, "3 Zn at 1.81–1.83 Å from the defect's middle", 0.01, "between the dislocations"]]}, "structures_in_r²SCAN": {"about": "Of the main states. Atoms are given in Å from the middle of the defect, with z along the line, and at the core y normal to {111}. The crystal's nearest neighbours are 2.33 Å apart.", "clean_core": {"period_ang": 3.81, "in_7.62_ang_of_line": {"rings_of_3_4_5_or_7_atoms": {}, "atoms_without_their_four_usual_neighbours": {"S bonded to 3 Zn": 2}}, "shortest_and_longest_bonds_ang": {"Zn–S": [2.24, 2.51]}, "least_and_greatest_bond_angle_deg": [86, 135]}, "at_the_core": {"ang_from_the_core's_middle": 3.5, "side": "level with its middle", "clean_site's_Voronoi_volume_percent_over_the_crystal's": -1.2, "clean_site's_neighbours": {"Zn": 4}, "electron's_potential_energy_at_the_clean_site_over_the_far_atoms'_eV": 0.53, "nearest_atoms": "3 Zn + 2 S at 2.54–3.02 Å from the defect's middle", "ang_off_its_site": 0.1, "host_atoms_that_moved_over_0.3_bonds": 9, "moment_added_to_the_cell_muB": 0.0, "charge_correction_eV": 0.35, "atoms": ["Zn -2.18 0.88 0.98", "Zn 2.67 0.82 -0.14", "S 0.35 -0.14 -2.82", "S -2.83 -0.01 -1.03", "Zn 0.33 -2.97 0.44", "Zn -1.70 0.78 -2.98", "S -1.46 3.04 1.19", "S 1.95 2.97 -0.41", "S 0.13 -0.19 3.59", "S -1.91 -3.15 0.66", "S 3.35 -0.08 1.85", "S 1.43 -3.26 -1.50", "Zn -2.96 -2.35 -1.25", "S 3.53 -0.11 -1.99", "Zn 0.83 3.72 1.50", "Zn 0.27 -2.34 -3.36", "S -3.03 -0.04 2.84"]}, "in_the_perfect_crystal": {"nearest_atoms": "3 Zn at 1.82–1.83 Å from the defect's middle", "ang_off_its_site": 0.0, "host_atoms_that_moved_over_0.3_bonds": 0, "moment_added_to_the_cell_muB": 0.0, "relaxation_volume_from_the_cell's_pressure_ang3": -19.7, "atoms": ["Zn -0.76 0.54 1.56", "Zn 0.07 -1.82 0.12", "Zn 1.74 0.54 0.12", "Zn -1.28 0.90 -2.23", "S -1.06 2.96 1.84", "S -3.14 0.01 1.84", "S 1.04 -2.99 -1.80", "S 3.17 0.01 -1.80", "S -2.08 -2.99 0.00", "S 2.13 2.96 0.01", "S 0.02 -0.01 3.75", "S 1.09 -3.06 1.90", "S 3.25 -0.01 1.90", "S -1.10 3.14 -1.92", "S -3.32 -0.01 -1.92", "S 0.01 0.00 -3.85"]}}, "notes_on_the_results": {"doubts": ["Atoms over two bonds from the defect moved by up to 1.2 Å, so the core has shifted or been rebuilt, and the value holds for one defect in each 15 Å of line."]}, "run_times": ["r²SCAN relaxation of the host alone in the dipole's cell, with a search for lower electronic states, in our DFT code (576 atoms): 43 s on one H100.", "a search of a defect's sites and shapes, with the learned potential PET-MAD, 2 runs (576 atoms): 246 to 328 s each on 16 vCPUs (AMD EPYC 9755).", "r²SCAN relaxation of the defect in the dipole's cell, with a search for lower electronic states, in our DFT code, 32 runs (575 atoms): 38 to 365 s each on one H100.", "relaxations with a learned potential, and not DFT, 18 runs (575 atoms): 4 to 16 s each on one shared H100.", "HSE06 single point of the defect in the dipole's cell, with a search for lower electronic states, in our DFT code, 3 runs (575 atoms): 87 to 90 s each on one H100.", "HSE06 single point of the host alone in the dipole's cell, with a search for lower electronic states, in our DFT code (576 atoms): 93 s on one H100.", "r²SCAN relaxation of carriers that the clean core traps, in the dipole's cell, with a search for lower electronic states, in our DFT code, 7 runs (576 atoms): 48 to 412 s each on one H100.", "HSE06 single point of carriers that the clean core traps, in the dipole's cell, with a search for lower electronic states, in our DFT code, 3 runs (576 atoms): 89 to 92 s each on one H100.", "r²SCAN relaxation of the host after the guest has left, in the dipole's cell, with a search for lower electronic states, in our DFT code, 2 runs (576 atoms): 44 to 46 s each on one H100.", "dielectric-dependent r²SCAN hybrid single point of the defect in the dipole's cell, with a search for lower electronic states, in our DFT code (575 atoms): 125 s on one H100.", "dielectric-dependent r²SCAN hybrid single point of the host alone in the dipole's cell, with a search for lower electronic states, in our DFT code (576 atoms): 127 s on one H100.", "r²SCAN relaxation of the host alone in the perfect supercell, with a search for lower electronic states, in our DFT code (576 atoms): 36 s on one H100.", "r²SCAN relaxation of the defect in the perfect supercell, with a search for lower electronic states, in our DFT code, 17 runs (575 atoms): 42 to 146 s each on one H100.", "HSE06 single point of the defect in the perfect supercell, with a search for lower electronic states, in our DFT code, 4 runs (575 atoms): 86 to 91 s each on one H100.", "HSE06 single point of the host alone in the perfect supercell, with a search for lower electronic states, in our DFT code (576 atoms): 92 s on one H100.", "dielectric-dependent r²SCAN hybrid single point of the defect in the perfect supercell, with a search for lower electronic states, in our DFT code (575 atoms): 136 s on one H100.", "dielectric-dependent r²SCAN hybrid single point of the host alone in the perfect supercell, with a search for lower electronic states, in our DFT code (576 atoms): 130 s on one H100."]}